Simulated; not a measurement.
{"formula": "SrRuIrAs2", "space_group": "I-4m2", "property": "plasma frequency and Fermi velocity", "method": {"name": "r²SCAN", "program": "The DFT code and BoltzTraP2 26.3.1", "known_error": "In our tests on 28 metals, its plasma frequencies missed the measured ones by 13% in the median and were mostly too high, most of all in the magnets Fe and FeSn, at 1.7 and 2.6 times the measured."}, "notes": ["BoltzTraP2 interpolated the bands from 187 irreducible k-points. The sums over the Fermi surface are at 300 K, without spin–orbit coupling. The plasma frequency is Drude's, unscreened. All electrons are taken to have one mean free path λ, which isn't calculated. Correlations that make electrons heavier are left out."], "values": {"plasma_frequency_eV": 3.43, "rms_fermi_velocity_1e5_m_per_s": 4.93, "resistivity_times_mean_free_path_1e-16_ohm_m2": 22.4, "lowest_plasma_frequency_eV": 2.57, "highest_plasma_frequency_eV": 3.79, "resistivity_times_mean_free_path_along_best_axis_1e-16_ohm_m2": 19.4, "resistivity_times_mean_free_path_along_worst_axis_1e-16_ohm_m2": 32.5}, "structure": {"cell": {"a": 4.109, "c": 11.952}, "sites": [["Sr", "2a", 0, 0, 0], ["Ru", "2c", 0, 0.5, 0.25], ["Ir", "2d", 0, 0.5, 0.75], ["As", "4e", 0, 0, 0.3592]], "relaxed_in": "r²SCAN", "starting_structure": "a calculated one from the Open Quantum Materials Database"}, "ground_state": {"method": "r²SCAN", "program": "dft", "energy_above_hull_meV_per_atom": 0, "magnetic_order": "none"}, "notes_on_the_results": {"notes": ["The plasma frequency is 3.79 eV in the ab plane and 2.57 along c, with a root mean square of 3.43. On their own k-mesh, these sums have 0.37 states per eV and atom at the Fermi level.", "The resistivity times λ is 19.4 × 10⁻¹⁶ Ω m² in the ab plane and 32.5 along c, with a harmonic mean of 22.4."]}, "run_times": {"this_property": ["r²SCAN single point with band energies, 3 runs (5 atoms, 512 k-points): from 21 s (bands at 87 k-points) to 38 s (bands at 320 k-points) on 4 vCPUs (AMD EPYC), summing to 82 s.", "BoltzTraP2, band interpolation and Boltzmann transport, 2 runs (5 atoms, 4 bands): 5 s (87 irreducible k-points) and 5 s (187 irreducible k-points) on 4 vCPUs (AMD EPYC).", "Together these used 6.1 vCPU-minutes."]}}